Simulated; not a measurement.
{"material": "amorphous Sb₃₉Se₆₁", "nominal_atomic_percent": {"Sb": 39.0, "Se": 61.0}, "how_its_cells_were_made": "A learned potential (a NEP) cooled 6 melts of about 100 atoms (starting temperature 1200 K) at 0.7 K/ps, under 0.3 GPa, and another, PET-MAD, annealed them. VASP, in r²SCAN+rVV10 without spin, then relaxed each glass's atoms and volume at 0 K. The melts were cooled under a load, which was chosen to bring six trial glasses near their measured densities. So fast a quench leaves more disorder than a real glass has, and the composition may really crystallise or unmix.", "remarks": ["Some of these results are doubtful; see the notes after them."], "cell": "Number 1 of 5. One cell's values scatter about the glass's.", "atoms_in_the_cell": {"Sb": 38, "Se": 60}, "structure": {"method": "A learned potential's quench, last relaxed in r²SCAN+rVV10 by our DFT code.", "cubic_cell_side_angstrom": 14.33, "positions_angstrom": {"Sb": [[4.04, 7.52, 7.11], [4.21, 3.63, 6.82], [1.26, 9.05, 9.39], [7.2, 2.67, 0.93], [4.18, 12.3, 0.8], [8.87, 11.31, 1.49], [13.14, 10.25, 12.66], [1.07, 13.15, 12.54], [12.8, 10.89, 3.88], [11.44, 3.68, 2.01], [6.42, 13.3, 3.63], [10.87, 9.48, 7.2], [13.98, 2.62, 12.16], [7.64, 2.14, 5.58], [7.35, 12.58, 7.44], [13.96, 12.23, 7.49], [7.72, 12.28, 11.41], [5.19, 6.17, 0.59], [2.14, 1.49, 2.11], [11.21, 2.79, 6.78], [4.03, 10.5, 11.82], [1.45, 6.75, 3.49], [13.4, 0.12, 1.9], [4.44, 3.38, 12.58], [13.18, 6.02, 13.38], [10.04, 8.63, 13.45], [6.83, 5.85, 4.83], [11.79, 6.35, 5.06], [7.89, 8.57, 9.67], [8.43, 1.57, 9.32], [3.42, 11.35, 6.94], [2.24, 1.28, 9.32], [1.85, 5.24, 9.78], [9.64, 4.55, 12.87], [0.33, 1.83, 5.41], [1.5, 9.18, 0.72], [6.59, 9.56, 4.1], [11.66, 13.19, 10.73]], "Se": [[0.95, 14.01, 3.81], [8.41, 7.22, 11.9], [13.01, 8.39, 6.11], [12.12, 1.63, 3.58], [12.84, 14.05, 12.89], [9.63, 3.84, 4.98], [11.8, 8.33, 11.56], [13.25, 14.3, 8.9], [4.16, 13.03, 12.53], [9.9, 0.69, 11.32], [9.42, 0.07, 7.47], [13.15, 10.38, 9.14], [12.91, 9.11, 0.63], [11.9, 4.7, 11.48], [4.27, 3.71, 0.91], [3.62, 7.8, 9.76], [9.86, 3.7, 8.78], [1.29, 12.37, 0.7], [4.29, 2.94, 9.4], [8.28, 11.69, 4.4], [11.84, 12.32, 5.86], [0.32, 3.05, 9.21], [2.4, 0.8, 6.76], [1.8, 9.18, 6.7], [4.76, 7.12, 3.95], [2.28, 5.39, 6.84], [4.59, 11.28, 3.58], [5.61, 10.05, 7.29], [11.78, 12.51, 2.07], [4.55, 0.61, 2.09], [1.91, 3.32, 3.97], [2.42, 11.64, 9.33], [14.18, 6.84, 9.29], [4.14, 9.62, 0.05], [5.94, 3.57, 4.06], [7.65, 5.27, 1.0], [10.79, 6.05, 0.33], [8.36, 0.79, 3.55], [7.41, 9.13, 1.58], [9.84, 11.32, 13.21], [1.89, 6.55, 0.94], [13.63, 3.62, 0.49], [13.24, 6.33, 2.91], [6.95, 13.06, 0.84], [13.1, 4.61, 6.5], [9.52, 8.68, 4.97], [1.15, 9.11, 12.13], [1.86, 1.25, 12.83], [9.17, 10.89, 9.61], [6.11, 13.43, 9.53], [1.33, 4.66, 12.44], [1.68, 9.39, 3.32], [9.81, 7.37, 8.26], [5.61, 14.06, 6.02], [10.83, 9.29, 3.07], [9.94, 2.33, 0.26], [6.8, 2.19, 12.71], [6.13, 5.43, 7.42], [6.59, 10.02, 12.0], [5.13, 5.86, 12.32]]}}, "density": {"method": "The volume that VASP's r²SCAN+rVV10 gave after the learned potential's quench.", "known_error": "It was about 4% under the measured density in 32 chalcogenide glasses and films.", "g_per_cm3": 5.28}, "thermal_conductivity": {"method": "Calculated by the harmonic theory of Allen and Feldman, in r²SCAN+rVV10 without spin, by our plane-wave PAW DFT code. That relaxed the cell's atoms again at its volume, to 0.003 eV/Å, and found its force constants by perturbation theory, at 300 eV and Γ. They were interpolated to 4×4×4 wavevectors. The long-ranged forces of the Born charges are left out in this cell, where the filled and empty levels at that k-point, which may be a defect's, lie within 0.5 eV, and the levels there are smeared by 0.05 eV. A mode's diffusivity sums its couplings to the others by the heat flux, and we gave that sum's delta function a Gaussian's standard deviation of 0.34 meV, which is four spacings of the lower half of the modes. The modes have Bose–Einstein statistics, and the structure is frozen at every temperature. Anharmonicity, the long free paths of sound waves, any electrons' heat and a film's interfaces are left out.", "known_error": "It usually reads low, and it failed its check on changes. For about 35 chalcogenide glasses and films at room temperature, it gave a median of about 0.75 of the measured value, and 0.6 to 1.15 for eight in ten. Most bulk selenides read about 0.7, as did Ge₂Sb₂Te₅, the best-measured film, while one laboratory's films and two Te-rich glasses mostly read high. It followed the changes among bulk Ge–Ga–Se glasses, but among like tellurides it did worse than assuming none. Other temperatures are unchecked, and many such glasses soften or crystallise below 600 K.", "cautions": ["Some of these results are doubtful; see the notes after them."], "at_300_k_w_per_m_k": 0.19, "along_x_y_and_z_at_300_k_w_per_m_k": [0.194, 0.187, 0.19], "by_temperature_w_per_m_k": {"100 K": 0.169, "150 K": 0.181, "200 K": 0.187, "250 K": 0.189, "300 K": 0.19, "400 K": 0.192, "500 K": 0.193, "600 K": 0.193}, "notes_on_the_results": {"cautions": ["In this cell, some interpolated modes away from Γ are imaginary, and are left out."]}}, "notes_on_the_results": {"remarks": ["1 of the 6 melts ended with crystallites or stacked layers, and is left out."]}, "run_times": ["r²SCAN+rVV10 relaxation, perturbation theory and Allen–Feldman sums in our DFT code (98 atoms): 861 s on 16 vCPUs (AMD EPYC)."]}